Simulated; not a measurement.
{"material": "amorphous Zn₅₀Ga₂₃Sn₁₅W₁₂ oxide", "nominal_atomic_percent": {"Ga": 9.18, "O": 60.08, "Sn": 5.99, "W": 4.79, "Zn": 19.96}, "how_its_cells_were_made": "The learned potential PET-MAD-S 1.6 cooled 6 melts of about 100 atoms (starting temperature 2900 to 3300 K) at 63 to 73 K/ps, with its pressure corrected to DFT's, to 45% of their starting temperature, and then to 300 K in a few ps. VASP, in r²SCAN+rVV10 without spin, then relaxed each glass's atoms and volume at 0 K. Springs kept the hot anions from pairing. So fast a quench leaves more disorder than a real glass has, and the composition may really crystallise or unmix.", "cell": "Number 5 of 6. One cell's values scatter about the glass's.", "atoms_in_the_cell": {"Ga": 10, "O": 62, "Sn": 6, "W": 5, "Zn": 20}, "structure": {"method": "A learned potential's quench, last relaxed in r²SCAN+rVV10 by our DFT code.", "cubic_cell_side_angstrom": 10.859, "positions_angstrom": {"Ga": [[4.22, 6.58, 0.51], [4.82, 7.97, 3.48], [10.41, 0.69, 9.6], [9.95, 6.72, 6.11], [5.13, 1.79, 7.6], [2.01, 0.76, 0.62], [4.97, 4.92, 6.57], [7.55, 2.99, 6.06], [6.82, 1.4, 1.63], [8.93, 1.64, 3.54]], "O": [[3.81, 4.87, 10.43], [5.76, 6.6, 10.09], [2.4, 9.17, 7.36], [1.89, 3.4, 8.17], [6.14, 0.07, 0.54], [1.08, 3.12, 5.49], [1.57, 1.45, 2.37], [1.56, 4.1, 0.99], [10.0, 0.1, 3.78], [7.67, 10.37, 5.01], [2.98, 10.12, 1.28], [8.28, 7.95, 5.84], [3.56, 0.86, 7.4], [0.38, 0.55, 7.95], [5.62, 2.77, 1.16], [2.34, 9.3, 4.13], [8.28, 3.99, 7.45], [9.17, 10.39, 10.19], [6.29, 4.25, 5.35], [4.16, 5.45, 2.05], [9.16, 5.45, 5.07], [9.09, 2.06, 9.12], [5.45, 9.74, 3.25], [7.41, 4.3, 3.02], [1.41, 5.47, 4.36], [8.75, 8.84, 3.0], [6.31, 1.6, 6.2], [5.1, 3.63, 7.88], [7.72, 6.09, 1.07], [6.75, 1.64, 3.51], [1.97, 7.32, 2.0], [6.97, 8.81, 8.78], [3.45, 4.26, 5.72], [10.51, 7.65, 7.59], [5.12, 7.86, 1.61], [0.12, 5.2, 6.82], [10.13, 5.75, 2.32], [0.37, 9.71, 1.69], [10.71, 7.92, 4.75], [10.43, 4.61, 9.39], [3.6, 7.04, 4.44], [10.06, 10.12, 6.08], [9.04, 2.18, 5.35], [2.53, 5.99, 7.47], [6.07, 1.1, 8.99], [0.52, 1.83, 10.73], [3.98, 0.87, 4.67], [5.09, 9.56, 5.95], [5.2, 6.64, 7.17], [1.42, 10.34, 10.09], [8.59, 1.04, 1.76], [3.25, 2.02, 0.01], [9.15, 3.7, 0.5], [7.17, 4.05, 9.91], [8.51, 6.43, 9.24], [3.75, 3.22, 3.22], [0.42, 7.26, 10.71], [6.42, 7.23, 4.07], [1.49, 0.57, 5.22], [3.25, 7.76, 10.22], [7.76, 8.54, 0.51], [9.85, 3.21, 2.99]], "Sn": [[1.06, 10.66, 3.35], [1.72, 8.68, 0.44], [1.63, 7.4, 3.97], [3.65, 3.67, 1.21], [3.15, 10.31, 5.87], [5.85, 0.21, 4.71]], "W": [[7.3, 7.52, 9.96], [8.77, 3.79, 9.17], [9.06, 9.28, 4.8], [1.77, 4.51, 6.78], [8.7, 4.8, 1.82]], "Zn": [[0.87, 5.9, 1.17], [2.28, 0.16, 8.54], [5.42, 4.6, 9.5], [9.27, 10.0, 1.31], [10.6, 4.28, 4.48], [0.36, 9.37, 7.42], [3.35, 5.12, 3.86], [0.2, 2.73, 1.6], [7.35, 10.69, 9.66], [10.57, 6.59, 9.12], [5.04, 1.5, 10.48], [6.21, 7.95, 6.18], [7.24, 7.78, 2.29], [10.73, 1.31, 6.15], [5.69, 3.37, 3.49], [2.6, 2.27, 4.53], [3.43, 7.52, 8.21], [1.26, 3.55, 9.95], [4.84, 9.8, 1.37], [7.39, 5.7, 4.55]]}}, "density": {"method": "The volume that VASP's r²SCAN+rVV10 gave after the learned potential's quench.", "known_error": "It was 4% from the measured density (root mean square) in 45 oxide glasses and dense films.", "g_per_cm3": 6.0}, "thermal_conductivity": {"method": "Calculated by the harmonic theory of Allen and Feldman, in r²SCAN+rVV10 without spin, by our plane-wave PAW DFT code. That relaxed the cell's atoms again at its volume, to 0.003 eV/Å, and found its force constants by perturbation theory, at 500 eV and Γ. They were interpolated to 4×4×4 wavevectors, with the long-ranged forces of the Born charges. A mode's diffusivity sums its couplings to the others by the heat flux, and we gave that sum's delta function a Gaussian's standard deviation of 0.97 meV, which is four spacings of the lower half of the modes. The modes have Bose–Einstein statistics, and the structure is frozen at every temperature. Anharmonicity, the long free paths of sound waves, any electrons' heat and a film's interfaces are left out.", "known_error": "It usually reads low, and it failed its check on films. For about 55 bulk oxide glasses at room temperature, it gave a median 0.8 of the measured value, and 0.65 to 1.1 for eight in ten. About a quarter of those were measured as diffusivities, which we multiplied by our own heat capacities. For 19 oxide and nitride films the median was 0.8 too, but that range was 0.5 to 1.6, and it predicted the changes between one laboratory's films no better than assuming none. In–Zn and In–Ga–Zn oxides read 0.45 to 0.75, and no oxide of Hf or Zr could be checked. Other temperatures are nearly unchecked, and the cold values can be much lower still, as Si₃N₄'s was at 100 K.", "cautions": ["Some of these results are doubtful; see the notes after them."], "at_300_k_w_per_m_k": 0.732, "along_x_y_and_z_at_300_k_w_per_m_k": [0.729, 0.738, 0.73], "by_temperature_w_per_m_k": {"100 K": 0.425, "150 K": 0.552, "200 K": 0.635, "250 K": 0.692, "300 K": 0.732, "400 K": 0.782, "500 K": 0.809, "600 K": 0.826}, "notes_on_the_results": {"cautions": ["In this cell, the Bragg reflections are near or over our limit for a glass, so there may be some crystalline order."]}}, "dielectric_response": {"method": "Perturbation theory in r²SCAN+rVV10 by our DFT code, on a shifted 2×2×2 mesh, with the ions' part from the harmonic modes at Γ. One soft mode can dominate that part in a cell.", "known_error": "These weren't themselves checked against measurements. In 356 oxide cells both constants were a median 2% above those of a method in VASP, whose static constant erred by about 25% against measured oxides. That one was 1.6 to 1.8 times too high for five of nine films with much La or Zr, and only 0.4 to 0.6 of the four highest measured constants, those of Nb₂O₅, SrTa₂O₆, LaLuO₃ and a bismuth borate.", "electronic_dielectric_constant": 3.96, "static_dielectric_constant": 13.5, "mean_born_charges_e": {"Ga": 3.01, "O": -2.02, "Sn": 3.97, "W": 5.3, "Zn": 2.23}}, "run_times": ["r²SCAN+rVV10 relaxation, perturbation theory with a field and Allen–Feldman sums in our DFT code (103 atoms): 622 s on 16 vCPUs (AMD EPYC)."]}